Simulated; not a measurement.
{"formula": "Zn2Sn2As3N", "space_group": "C2", "property": "electronic permittivity and Born charges", "method": {"name": "HSE06 perturbation theory, with the ions held, on the structure from r²SCAN", "program": "dft", "known_error": "In our tests of HSE06 on 19 crystals without moments, the electronic permittivity was typically 2% from the measured one, and at worst 35% too low."}, "notes": ["HSE06, or a U, can also open a gap in a crystal that is really a metal, and an insulator's response then doesn't apply to it.", "The structure's stability wasn't tested in HSE06.", "The remaining notes are on the crystal's structure and ground state.", "The ground state's two gaps alone don't show whether spin–orbit coupling has inverted the bands."], "caution": "Some of these results are doubtful; see the notes after them.", "structure": {"cell": {"a": 12.356, "b": 5.621, "c": 5.576, "beta": 116.45}, "sites": [["Zn", "4c", 0.1066, 0, 0.8103], ["Sn", "4c", 0.1169, 0.4271, 0.3949], ["As", "2a", 0, 0.7284, 0], ["As", "4c", 0.2488, 0.7098, 0.7829], ["N", "2b", 0, 0.2142, 0.5]], "relaxed_in": "r²SCAN", "starting_structure": "a calculated one from the Open Quantum Materials Database"}, "values": {"electronic_permittivity": null, "refractive_index": null, "principal_refractive_indices": null, "birefringence": null, "reflectance_below_the_gap": null, "electronic_polarisability_Å3_per_formula_unit": null, "electronic_permittivity_tensor": null, "born_charges_e": null}, "ground_state": {"method": "r²SCAN", "program": "dft", "energy_above_hull_meV_per_atom": 92, "magnetic_order": "none"}, "notes_on_the_results": {"notes": ["The numbers that follow are only as calculated, and are too unsure to count as results. The response to a field didn't converge with the k-points of our usual mesh, and no finer one was run. In HSE06 the least direct gap is under our limit of 0.3 eV, below which the response to a field may not be converged.", "Electronic permittivity ε∞, with the ions held: 11.12 along b, and from 10.42 to 13.46 in the plane of a and c, with a mean of 11.67. Well below the gap and above the vibrations, the mean gives a refractive index of 3.416, and the birefringence is 0.440.", "Born charges in e, as means over directions: Zn +2.25 (principal values +1.98, +2.34 and +2.43), Sn +2.80, As1 −1.79 (principal values −2.70, −2.01 and −0.66), As2 −1.98 (principal values −2.64, −1.84 and −1.45), N −4.35 (principal values −5.14, −4.10 and −3.80).", "The crystal has no gap in r²SCAN, and a separate run found one of 0.28 eV in HSE06. Band gap in HSE06, with spin–orbit coupling: 0.25 eV, against 0.28 eV without it. With it the least direct gap is 0.27 eV.", "Where the gap without exact exchange is narrow or closed, as it is here, HSE06's electronic permittivity can be far off.", "The remaining notes are on the crystal's structure and ground state.", "The ground state's bands, in r²SCAN, touch or overlap only slightly, and that functional can close a real gap."]}, "run_times": {"this_property": ["HSE06 single point (8 atoms, 48 k-points): 23 s on 16 vCPUs (AMD EPYC).", "HSE06 DFPT permittivity and Born charges with their ground state (8 atoms, 48 k-points): 19 min on 16 vCPUs (AMD EPYC).", "Together these used 5.1 vCPU-hours."]}}